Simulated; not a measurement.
{"formula": "RbGe2SbCl8", "space_group": "P-1", "property": "Mössbauer parameters", "of": {"nucleus": "121Sb"}, "method": {"name": "r²SCAN+rVV10", "program": "dft", "known_error": "In our tests its isomer shifts missed 16 measured ones by 0.5 mm/s on average, and its quadrupole couplings missed 83 measured ones of various elements, three of them Sb's, by 10% in the median."}, "notes": ["The parameters are for atoms at rest. Velocities are for the γ ray of 37.13 keV. The coupling is eQVzz, for the ground level's tabulated quadrupole moment Q of −543 mb (Stone, IAEA, INDC(NDS)-0833, 2021).", "The isomer shift is against InSb, from the density at the nucleus by a straight line that is fitted to the measured shifts of 16 sites. In our tests that line put InSb itself at +0.47 mm/s, and not at zero. How well it ranks similar crystals hasn't been tested.", "Spin–orbit coupling is left out, which can move the gradients at and beside Sb. In our tests it moved some heavy elements' by next to nothing, and Bi's in Bi₂Se₃ by over half.", "The remaining notes are on the crystal's structure and ground state.", "The gap of a halide in r²SCAN+rVV10 is typically 25 to 35% too narrow, by our tests."], "caution": "The crystal's structure or ground state is in some doubt; see the notes after the results.", "values": {"sites": {"Sb": {"isomer_shift_mm_per_s": -10.41, "quadrupole_coupling_mm_per_s": 5.02, "Vzz_1e21_V_per_m2": -11.5, "asymmetry": 0.33, "Vzz_axis": "towards a neighbouring Cl"}}}, "structure": {"cell": {"a": 5.961, "b": 7.209, "c": 8.272, "alpha": 88.54, "beta": 104.16, "gamma": 97.74}, "sites": [["Rb", "1a", 0, 0, 0], ["Ge", "2i", 0.4614, 0.617, 0.2614], ["Sb", "1b", 0, 0, 0.5], ["Cl", "2i", 0.223, 0.2444, 0.3398], ["Cl", "2i", 0.1349, 0.7136, 0.3599], ["Cl", "2i", 0.3764, 0.0436, 0.7601], ["Cl", "2i", 0.2661, 0.6205, -0.0085]], "relaxed_in": "r²SCAN+rVV10", "starting_structure": "a calculated one from the Alexandria database"}, "ground_state": {"method": "r²SCAN+rVV10", "program": "dft", "energy_above_hull_meV_per_atom": 71, "magnetic_order": "none"}, "notes_on_the_results": {"notes": ["By Löwdin's projections, Sb's valence shell holds 1.95 s and 1.93 p electrons, of which the p orbital along the axis of Vzz holds 0.68 electrons, and the two across it 0.63 each on average. These counts move charge from anions to cations, so they compare only between sites with like neighbours, and to about 0.03 electron. In our tests an imbalance of under 0.2 electron followed the gradient poorly. In a few test crystals an s electron was worth about −19 mm/s of shift, and a p electron +1.", "The remaining notes are on the crystal's structure and ground state.", "The crystal's relaxation moved far from the starting structure."]}, "run_times": {"this_property": ["r²SCAN+rVV10 single point with electric field gradients (12 atoms, 120 k-points): 18 s on 16 vCPUs (Intel Xeon).", "r²SCAN+rVV10 single point (12 atoms, 120 k-points): 29 s on 16 vCPUs (Intel Xeon).", "Together these used 13 vCPU-minutes."]}}